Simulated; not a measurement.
{"formula": "Ba2CaO2F2", "space_group": "I4/mmm", "property": "orbital make-up of the electronic states", "method": {"name": "r²SCAN, with Löwdin's projections of the states", "program": "our DFT code", "known_error": "In our tests on 61 crystals, our DFT code and VASP agreed within 0.05 eV on a centre and 1 point on a share nine times in ten, but another choice of orbitals often changes a share by 10 to 60% of itself, and typically moves a centre by 0.1 eV, or by 0.3 for an early metal's d and 0.7 for a metal's p."}, "notes": ["Our DFT code projects the states on free atoms' orbitals, made orthogonal by Löwdin's method, and our own script averages over energy, so counts and shares are approximate.", "A shell's centre is the mean energy of the middle 80% of its filled states, over all its element's atoms, and its marks are the means around their 10% and 90% points. Its count includes its share of the bonds, so a formally empty shell has one too.", "What a shell has below the lowest energy that is counted, as in the 2s bands of N, O and F, is left out, so its count can be short.", "Energies are from the valence-band top, and states are counted down to −12 eV, or −17 for Ba 5p. A shell may have gaps between its marks, so its centre is a mean and needn't be a level. Weight in a distant band can pull a mark far out, and the centre too.", "The shares of the highest filled and the lowest empty state are means over any states that are degenerate with them. Those within 0.3 eV can differ, since a flatter band nearby can outweigh that state.", "The empty d shells of Ba and Ca are projected on for the shares, and not for the counts.", "The d shells of Ba and Ca are wide enough to take in part of the neighbours' states, so their weight in the filled states can be too high.", "These states are calculated without spin–orbit coupling, which would split Ba 5p.", "The remaining notes are on the crystal's structure and ground state.", "The gap in r²SCAN is typically 20 to 30% too narrow, by our tests."], "caution": "Some of these results are doubtful; see the notes after them.", "values": {"filled_shells": {"Ba 5p": {"electrons_per_atom": 5.9, "centre_eV": -11.78, "lower_mark_eV": -12.4, "upper_mark_eV": -11.3}, "O 2p": {"electrons_per_atom": 5.4, "centre_eV": -1.14, "lower_mark_eV": -1.7, "upper_mark_eV": -0.5}, "F 2p": {"electrons_per_atom": 5.8, "centre_eV": -4.29, "lower_mark_eV": -4.5, "upper_mark_eV": -4.1}}, "shares_within_0.3_eV_of_the_valence_band_top_percent": {"O 2p": 93, "Ba 5d": 1, "Ca 3d": 1, "the rest": 4}, "shares_within_0.3_eV_of_the_conduction_band_bottom_percent": {"Ba 5d": 8, "Ca 3d": 3, "O 2p": 2, "F 2p": 1, "the rest": 86}, "shares_of_the_highest_filled_state_percent": {"O 2p": 96, "the rest": 4}, "shares_of_the_lowest_empty_state_percent": {"Ba 5d": 5, "Ca 3d": 4, "the rest": 91}}, "structure": {"cell": {"a": 4.445, "c": 13.334}, "sites": [["Ba", "4e", 0, 0, 0.3749], ["Ca", "2a", 0, 0, 0], ["O", "4c", 0, 0.5, 0], ["F", "4e", 0, 0, 0.1795]], "relaxed_in": "r²SCAN", "starting_structure": "a calculated one from the Alexandria database"}, "ground_state": {"method": "r²SCAN", "program": "our DFT code", "energy_above_hull_meV_per_atom": 96, "magnetic_order": "none"}, "notes_on_the_results": {"notes": ["The highest energy at which Ba 5p holds most of the states is −11.28 eV, and the next band begins 6.65 eV above that.", "The rest of the states lies in shells that aren't named, such as most elements' outer s, or in no orbital, as between the atoms. At the conduction-band bottom it is so large that the named shells are a poor description. Most metals' empty p shells aren't projected on, so their neighbours' counts and shares take in part of that weight."]}, "run_times": {"this_property": ["Our DFT code, r²SCAN single point with density of states, 2 runs (7 atoms, 6×6×6 k-mesh, 13×13×13 k-mesh for the density of states): 8 to 9 s each on 16 vCPUs (AMD EPYC).", "Of these, the runs added for the analysis of the shells (methods run: r²SCAN) used 2.1 vCPU-minutes.", "Of these, the runs added for the analysis of the band edges (methods run: r²SCAN) used 2.4 vCPU-minutes.", "A calculation may also rest on runs that weren't added for it."]}}